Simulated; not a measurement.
{"formula": "CsTc3Se4Br2", "space_group": "P2_1/c", "property": "electric field gradients and quadrupole couplings", "method": {"name": "r²SCAN+rVV10", "program": "dft", "known_error": "In our tests on 74 crystals, 83 quadrupole couplings of various elements lay typically 10% from the measured ones, and within 25% four times in five, though small ones can be far off."}, "notes": ["The gradients are for atoms at rest. Vzz is the tensor's principal value of largest size. A coupling is the size of eQVzz/h, for the isotope's tabulated quadrupole moment Q (Stone, IAEA, INDC(NDS)-0833, 2021). A site's number counts its element's sites in the structure's order.", "The remaining notes are on the crystal's structure and ground state.", "The gap in r²SCAN+rVV10 is typically 20 to 30% too narrow, by our tests."], "caution": "Some of these results are doubtful; see the notes after them.", "structure": {"cell": {"a": 6.551, "b": 18.659, "c": 9.91, "beta": 115.65}, "sites": [["Cs", "4e", 0.048, 0.1895, 0.0522], ["Tc", "4e", 0.1427, 0.5802, 0.1099], ["Tc", "4e", 0.1759, 0.0598, 0.6557], ["Tc", "4e", 0.2109, 0.0048, 0.4264], ["Se", "4e", 0.1068, 0.5233, 0.3292], ["Se", "4e", 0.1749, 0.6269, 0.8827], ["Se", "4e", 0.2385, 0.1367, 0.47], ["Se", "4e", 0.4849, 0.0158, 0.299], ["Br", "4e", 0.3254, 0.6968, 0.2512], ["Br", "4e", 0.4121, 0.1451, 0.8686]], "relaxed_in": "r²SCAN+rVV10", "starting_structure": "a calculated one from the Materials Project"}, "values": {"sites": {"Cs": {"Vzz_1e21_V_per_m2": -5.2, "asymmetry": 0.84, "isotope": "133Cs", "quadrupole_coupling_size_MHz": 0.431, "highest_NQR_line_MHz": 0.085}, "Tc1": {"Vzz_1e21_V_per_m2": 1.42, "asymmetry": 0.76, "isotope": "99Tc", "quadrupole_coupling_size_MHz": 4.42, "highest_NQR_line_MHz": 0.701}, "Tc2": {"Vzz_1e21_V_per_m2": 0.87, "asymmetry": 0.06, "isotope": "99Tc", "quadrupole_coupling_size_MHz": 2.71, "highest_NQR_line_MHz": 0.451}, "Tc3": {"Vzz_1e21_V_per_m2": -4.62, "asymmetry": 0.83, "isotope": "99Tc", "quadrupole_coupling_size_MHz": 14.4, "highest_NQR_line_MHz": 2.26}, "Se1": {"Vzz_1e21_V_per_m2": 5.5, "asymmetry": 0.27}, "Se2": {"Vzz_1e21_V_per_m2": -3.08, "asymmetry": 0.7}, "Se3": {"Vzz_1e21_V_per_m2": -3.6, "asymmetry": 0.75}, "Se4": {"Vzz_1e21_V_per_m2": -8.18, "asymmetry": 0.9}, "Br1": {"Vzz_1e21_V_per_m2": 34.9, "asymmetry": 0.14, "Vzz_axis": "towards a neighbouring Tc", "isotope": "79Br", "quadrupole_coupling_size_MHz": 260, "highest_NQR_line_MHz": 131}, "Br2": {"Vzz_1e21_V_per_m2": 36.1, "asymmetry": 0.14, "Vzz_axis": "towards a neighbouring Tc", "isotope": "79Br", "quadrupole_coupling_size_MHz": 269, "highest_NQR_line_MHz": 135}}}, "ground_state": {"method": "r²SCAN+rVV10", "program": "dft", "energy_above_hull_meV_per_atom": 0, "magnetic_order": "none"}, "notes_on_the_results": {"notes": ["By Löwdin's projections, Br1's p orbital along the axis of Vzz holds 1.61 electrons, and the two across it 1.88 each on average; Br2's p orbital along the axis of Vzz holds 1.59 electrons, and the two across it 1.90 each on average. These counts move charge from anions to cations, so they compare only between sites with like neighbours, and to about 0.03 electron. In our tests such counts followed large changes of a gradient, but not always those of about 10%.", "Where the asymmetry is near 1, Vzz's sign and axis say little."]}, "run_times": {"this_property": ["r²SCAN+rVV10 single point with electric field gradients (40 atoms, 40 k-points): 77 s on 16 vCPUs (AMD EPYC).", "r²SCAN+rVV10 single point (40 atoms, 40 k-points): 1.9 min on 16 vCPUs (AMD EPYC).", "Together these used 50 vCPU-minutes."]}}